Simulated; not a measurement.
{"formula": "Mn2SiO4", "space_group": "Pnma", "property": "lattice thermal conductivity", "of": {"temperature_K": 300}, "method": {"name": "the phonons' Boltzmann equation with three-phonon, four-phonon and isotope scattering but none by spins, and wave-like tunnelling between branches, on forces from r²SCAN+U", "program": "The DFT code, phono3py 4.13 and FourPhonon 1.3, with our own scripts for the force constants", "known_error": "In our test of r²SCAN near 300 K on 44 crystals that are bonded in three dimensions, it lay typically 13% above single crystals' measured values and 50% above polycrystals', and one in ten was off by a factor of 2. None of those was a metal or a magnet, or held hydrogen."}, "notes": ["The conductivity is a mean over directions, for the perfect lattice as it is at 0 K, whether or not that survives to this temperature.", "The force constants were fitted to the forces in 50 randomly displaced supercells, with Born charges found by perturbation theory with PBEsol+U, on the crystal as relaxed in that, with a U of 3.9 eV on Mn.", "The forces are those of the antiferromagnetic state that was calculated, at 0 K. Heat that the spins carry is left out, and so is their scattering of phonons. That scattering would lower the lattice's part, above all where the spins are disordered. In our test at 300 K, MnF₂, MnO and MnTe, and NiO and Fe₂O₃ with a U, came out at 0.7 to 1.4 times their measured conductivities, but Cr₂O₃ at 3.4 times.", "The strongest bonds set the cubic forces' share, which says little of a loosely held atom.", "The carriers' medians are weighted by the heat that each mode carries, and that of the free path needn't be the product of the other two. These medians follow whichever modes still carry the heat, so more scattering can raise them.", "The carriers' speed along a direction is only its part that way, and the figures that name no direction are of the mean.", "Branches are counted from the lowest at each wavevector.", "The phonons' mesh has 189 wavevectors, and a listed mode's share of the heat is that of all its equivalent wavevectors together. The modes nearest Γ also stand for the longer waves that the mesh misses, so their shares, and those of the lowest frequencies, depend on the mesh.", "Tunnelling between branches is in the conductivity, and is left out of the shares of the heat and of the medians.", "The grains' walls are taken to scatter every phonon. The values by axis within one grain have the bulk crystal's tunnelling.", "An element's sites are numbered in the order in which the structure lists them.", "The heat capacity and the diffusivity too are the vibrations' alone.", "Wavevectors q are in the reciprocal axes of the conventional cell.", "The remaining notes are on the crystal's structure and ground state.", "In our tests on oxides of divalent Mn or Ni, the gap in r²SCAN with a U was mostly too narrow, by up to 1.8 eV.", "r²SCAN+U can choose the wrong magnetic order, or give one to a crystal that really has none."], "values": {"conductivity_W_per_m_K": 3.9, "conductivity_by_axis_W_per_m_K": {"a": 2.3, "b": 4.4, "c": 4.8}, "isotopically_pure_conductivity_W_per_m_K": 3.9, "conductivity_in_100_nm_grains_W_per_m_K": 2.9, "conductivity_by_axis_within_one_100_nm_grain_W_per_m_K": {"a": 1.8, "b": 3.5, "c": 3.5}, "frequency_below_which_heat_is_carried_in_100_nm_grains_cm-1": {"50%": 81, "90%": 243}, "percent_of_heat_by_the_lowest_three_branches_in_100_nm_grains": 47, "lattice_thermal_diffusivity_mm2_per_s": 1.5, "isochoric_heat_capacity_MJ_per_m3_K": 2.6, "heat_carriers": {"median_free_path_nm": 23, "median_speed_km_per_s": 3.3, "median_lifetime_ps": 6.1, "percent_of_heat_capacity_that_carries_half_the_heat": 0.69}, "heat_carriers_along_the_best_direction": {"median_speed_km_per_s": 2.7, "median_lifetime_ps": 6.2, "percent_of_heat_capacity_that_carries_half_the_heat": 0.29}, "heat_carriers_along_the_worst_direction": {"median_speed_km_per_s": 2.4, "median_lifetime_ps": 8.4, "percent_of_heat_capacity_that_carries_half_the_heat": 0.26}, "frequency_below_which_heat_is_carried_cm-1": {"50%": 65, "90%": 205}, "percent_of_heat_by_frequency_cm-1": {"0 to 50": 24, "50 to 100": 47, "100 to 150": 13, "150 to 200": 6, "200 to 250": 3, "250 to 300": 2, "300 to 350": 1, "over 350": 5}, "percent_of_heat_by_branch": {"1": 18, "2": 25, "3": 9, "4": 16, "5": 4, "6": 2, "7 to 84": 26}, "modes_that_carry_the_most_heat": [{"branch": 4, "at": "q = (0, 0, 1/9)", "equivalent_wavevectors": 2, "frequency_cm-1": 59, "speed_km_per_s": 7.6, "lifetime_ps": 23, "percent_of_heat": 8.0}, {"branch": 2, "at": "q = (0, 1/7, 1/9)", "equivalent_wavevectors": 4, "frequency_cm-1": 42, "speed_km_per_s": 3.8, "lifetime_ps": 31, "percent_of_heat": 5.1}, {"branch": 3, "at": "q = (0, 1/7, 0)", "equivalent_wavevectors": 2, "frequency_cm-1": 53, "speed_km_per_s": 6.8, "lifetime_ps": 16, "percent_of_heat": 4.5}, {"branch": 2, "at": "q = (1/3, 0, 1/9)", "equivalent_wavevectors": 4, "frequency_cm-1": 47, "speed_km_per_s": 3.4, "lifetime_ps": 22, "percent_of_heat": 3.6}, {"branch": 4, "at": "q = (0, 1/7, 1/9)", "equivalent_wavevectors": 4, "frequency_cm-1": 76, "speed_km_per_s": 6.7, "lifetime_ps": 6.3, "percent_of_heat": 3.1}, {"branch": 2, "at": "q = (1/3, 1/7, 1/9)", "equivalent_wavevectors": 8, "frequency_cm-1": 54, "speed_km_per_s": 3.3, "lifetime_ps": 9.1, "percent_of_heat": 2.4}, {"branch": 1, "at": "q = (1/3, 1/7, 1/9)", "equivalent_wavevectors": 8, "frequency_cm-1": 50, "speed_km_per_s": 3.2, "lifetime_ps": 9.1, "percent_of_heat": 2.2}, {"branch": 4, "at": "q = (1/3, 0, 0)", "equivalent_wavevectors": 2, "frequency_cm-1": 65, "speed_km_per_s": 4.9, "lifetime_ps": 8.8, "percent_of_heat": 2.1}], "heat_capacity_weighted_anharmonic_linewidth_percent_of_frequency": 3.0, "cubic_forces_at_classical_thermal_displacements_percent_of_harmonic": 14, "four_phonon_percent_of_heat_carrying_phonons_scattering": 8, "tunnelling_percent_of_conductivity": 12}, "structure": {"cell": {"a": 10.586, "b": 6.273, "c": 4.903}, "sites": [["Mn", "4a", 0, 0, 0], ["Mn", "4c", 0.219, 0.25, 0.486], ["Si", "4c", 0.4034, 0.25, 0.9269], ["O", "4c", 0.0467, 0.25, 0.7105], ["O", "4c", 0.4063, 0.25, 0.2575], ["O", "8d", 0.164, 0.5415, 0.2867]], "relaxed_in": "r²SCAN+U (U = 1.7 eV on Mn)", "starting_structure": "a measured one from the Crystallography Open Database"}, "ground_state": {"method": "r²SCAN+U", "program": "dft", "energy_above_hull_meV_per_atom": 0, "magnetic_order": "antiferromagnetic"}, "notes_on_the_results": {"notes": ["The conductivity would be 9% higher without four-phonon scattering, and unchanged in the relaxation-time approximation.", "Our own correction for the longest sound waves, which phono3py's mesh samples poorly, gives 14% of the conductivity.", "Tunnelling isn't calculated again for the mean values without four-phonon scattering, with one isotope of each element and in grains, but is held at 0.47 W/(m K).", "By the fitted force constants, the lowest optical mode at Γ is 51 cm⁻¹, with 76% of its kinetic energy on Mn (59% on Mn1 and 16% on Mn2) and 17% on O; and the lowest mode of the waves that double the cell, at q = (1/2, 0, 0), is 44 cm⁻¹, moving the atoms mostly along b, with 60% of its kinetic energy on Mn (39% on Mn1 and 21% on Mn2), 28% on O (14% on O3) and 12% on Si.", "A separate calculation of its harmonic spectrum, by frozen waves, found no imaginary mode at its own wavevectors."]}, "run_times": {"this_property": ["Drawing of randomly displaced supercells: 3 s on 4 vCPUs (AMD EPYC).", "r²SCAN+U single point, 54 runs (spin-polarised): from 18 s (84 atoms, 4 k-points) to 2.2 min (140 atoms, 6 k-points) on 16 vCPUs (AMD EPYC), summing to 33 min.", "PBEsol+U single point (28 atoms, 36 k-points, spin-polarised): 24 s on 4 vCPUs (AMD EPYC).", "PBEsol+U single point (28 atoms, 120 k-points, spin-polarised): 17 s on 16 vCPUs (AMD EPYC).", "PBEsol+U relaxation (28 atoms, 36 k-points, spin-polarised, 5 steps): 15 s on 16 vCPUs (AMD EPYC).", "PBEsol+U single point with band energies, 2 runs (28 atoms, 120 k-points, spin-polarised): 25 s (bands at 20 k-points) and 35 s (bands at 89 k-points) on 16 vCPUs (AMD EPYC).", "PBEsol+U DFPT permittivity and Born charges with their ground state (28 atoms, 48 k-points, 192-point k-mesh for the field's response in a reduced basis, spin-polarised): 7.9 min on 16 vCPUs (AMD EPYC).", "phono3py and FourPhonon, phonon Boltzmann transport with three-phonon scattering and randomly sampled four-phonon processes, after a fit of force constants to given forces (28 atoms, 189 three-phonon q-points): 6.1 min on 16 vCPUs (AMD EPYC).", "Together these used 13 vCPU-hours."]}}